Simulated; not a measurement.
{"material": "amorphous Al₈₆Y₁₄ oxide", "family": "amorphous high-κ oxides", "design": {"base": "Al", "second": "Y", "second_percent": 14, "third": null, "third_percent": 0, "fourth": null, "fourth_percent": 0, "nitrogen": 0}, "nominal_atomic_percent": {"Al": 34.4, "O": 60.0, "Y": 5.6}, "method": "One cell of this glass, which learned potentials quenched from the melt and DFT then relaxed. One cell's values scatter about the glass's. Springs kept the hot anions from pairing. So fast a quench leaves more disorder than a real glass has, and the composition may really crystallise or unmix. VASP then calculated the cells in r²SCAN+rVV10 at one k-point, without spin. A cell counts as relaxed if no force is over 0.15 eV/Å. A learned potential proposes how the ions follow a strain or a field, and directions in which it slides are pinned. That can leave one cell's modulus a fifth too high. The moduli are Voigt's averages, an upper bound. Neighbours are counted within 1.32 times the cation's usual distance to its three nearest anions, and their means are over the cations. The mean bond length averages each kind of bond's median. The formation energy is from the elements' crystals and molecules, whose runs had their own cutoff and k-meshes, with no correction. The electrons' responses are plain r²SCAN's. The spectrum is of independent electrons on a finer mesh, with the empty bands raised by HSE06's shift. Tauc's line is fitted where α is 30,000 to 200,000 per cm, and no gap is given where it ends well below the cells' lowest transitions. The index is at 633 nm, from ε∞ in a finite field, with that spectrum's dispersion.", "check_against_measurements": {"summary": "Against measurements on dense films and bulk glasses of oxides and oxynitrides, this method's mean error, and its root-mean-square error in a change, were: density 1% low and 5% (45 cases); Young's modulus 18% low and 21% (29 cases); index 1% high and 3% (34 cases); dielectric constant κ 3% low and 37% (76 cases); Tauc gap 13% low and 23% (31 cases, and 1 with no value). Over amorphous materials of all sorts, they were 1% high and 2% for 50 bond lengths, and 1% high and 13% for 53 coordination numbers. No formation energy or thermal conductivity was compared.", "properties": {"density": {"bar": "met", "least_change_taken_as_resolved": "12%"}, "Young's modulus": {"bar": "missed, with an error in a change of 21% (23% among films), against a bar of 11% and 64% for predicting no change", "least_change_taken_as_resolved": "26%"}, "refractive index": {"bar": "missed, with an error in a change of 4.1% among films, against a bar of 3.5% and 19% for predicting no change", "least_change_taken_as_resolved": "7%"}, "dielectric constant κ": {"bar": "missed, with an error in a change of 37% (45% among films), against a bar of 15% and 90% for predicting no change", "least_change_taken_as_resolved": "57%"}, "Tauc gap": {"bar": "missed, with an error in a change of 23%, against a bar of 9% and 39% for predicting no change", "least_change_taken_as_resolved": "26%"}, "mean bond length": {"bar": "missed, with an error in a change of 2.7% among films, against a bar of 2% and 22% for predicting no change", "least_change_taken_as_resolved": "4%"}, "mean coordination number": {"bar": "missed, with an error in a change of 13% (15% among films), against a bar of 10% and 69% for predicting no change", "least_change_taken_as_resolved": "17%"}}}, "atoms_in_the_cell": {"Al": 34, "O": 60, "Y": 6}, "density_g_per_cm3": 3.589, "youngs_modulus_gpa": 157.957, "mean_coordination": 4.7, "mean_bond_length_angstrom": 1.902, "formation_energy_ev_per_atom": -3.352, "static_dielectric_constant": 9.421, "refractive_index": 1.735, "tauc_gap_ev": 6.016, "bulk_modulus_gpa": 134.374, "shear_modulus_gpa": 60.562, "electronic_dielectric_constant": 2.96, "hse06_gap_between_levels_at_gamma_ev": 5.502, "failures": [], "structure_from_the_learned_potential": {"cubic_cell_side_angstrom": 10.386, "positions_angstrom": {"Al": [[0.659, 10.222, 6.863], [6.896, 0.993, 3.113], [1.181, 1.466, 3.108], [1.868, 2.749, 5.717], [3.913, 5.222, 1.531], [8.501, 3.824, 9.147], [6.153, 1.199, 8.103], [5.761, 8.008, 8.561], [2.806, 8.367, 6.69], [4.166, 8.308, 3.727], [9.074, 0.08, 4.368], [6.219, 7.089, 2.54], [5.462, 5.662, 5.014], [2.745, 8.2, 1.492], [0.927, 5.737, 6.209], [5.138, 10.341, 5.666], [3.682, 10.193, 8.774], [9.091, 5.916, 1.92], [7.482, 4.141, 3.463], [8.284, 5.625, 6.206], [1.297, 5.864, 0.195], [8.56, 8.915, 1.56], [1.844, 0.857, 0.696], [6.633, 5.579, 0.057], [8.286, 9.613, 7.191], [5.633, 9.465, 0.957], [4.167, 2.69, 9.736], [4.74, 3.336, 6.576], [9.096, 0.745, 9.565], [9.607, 3.01, 1.143], [6.696, 2.263, 0.687], [1.348, 4.67, 3.247], [0.667, 9.174, 9.579], [7.155, 8.283, 5.053]], "O": [[4.723, 6.593, 3.737], [2.895, 6.548, 0.795], [4.288, 7.936, 7.644], [2.737, 1.155, 2.317], [2.421, 8.084, 3.196], [8.956, 4.062, 2.36], [9.296, 9.475, 0.051], [7.561, 5.972, 2.983], [3.589, 2.687, 5.395], [0.583, 5.42, 1.776], [5.435, 0.901, 4.206], [8.111, 1.599, 4.317], [8.417, 4.316, 5.072], [6.652, 2.765, 2.422], [3.951, 9.077, 5.322], [0.891, 5.823, 4.462], [6.05, 0.672, 1.487], [0.602, 2.014, 1.517], [8.191, 4.963, 7.859], [6.291, 2.478, 6.893], [1.396, 1.463, 6.807], [5.535, 5.877, 1.396], [5.685, 1.826, 9.636], [0.552, 0.796, 9.617], [7.049, 3.877, 10.184], [6.745, 9.691, 6.099], [1.864, 9.426, 0.586], [5.705, 6.363, 9.189], [4.266, 3.623, 0.791], [3.071, 1.273, 9.79], [9.554, 7.644, 2.263], [9.954, 9.234, 8.02], [4.709, 5.09, 6.459], [4.685, 0.436, 7.404], [2.03, 4.755, 9.456], [6.912, 8.262, 1.206], [3.878, 3.377, 8.165], [0.34, 0.112, 3.754], [1.353, 8.994, 5.842], [0.64, 7.309, 9.778], [9.986, 4.005, 10.097], [8.204, 10.147, 2.767], [8.439, 1.818, 0.462], [2.231, 6.674, 6.86], [9.38, 0.417, 6.21], [3.038, 4.5, 2.865], [6.118, 8.519, 3.7], [9.769, 6.492, 6.599], [6.901, 6.618, 5.652], [7.685, 0.417, 8.417], [9.222, 2.408, 8.323], [2.177, 9.449, 8.206], [7.444, 8.202, 8.046], [5.854, 4.121, 4.301], [8.834, 8.713, 4.982], [1.167, 2.964, 4.073], [4.376, 8.715, 1.901], [8.32, 6.132, 0.259], [5.06, 9.353, 9.656], [1.158, 4.056, 6.684]], "Y": [[4.364, 2.619, 3.196], [0.463, 8.039, 4.088], [3.67, 5.753, 8.256], [1.099, 2.894, 8.636], [8.399, 2.492, 6.238], [9.117, 7.027, 8.756]]}}, "structure_relaxed_by_dft": {"cubic_cell_side_angstrom": 10.371, "positions_angstrom": {"Al": [[0.662, 10.204, 6.864], [6.89, 0.996, 3.105], [1.182, 1.464, 3.103], [1.864, 2.747, 5.712], [3.906, 5.211, 1.528], [8.485, 3.814, 9.134], [6.153, 1.193, 8.082], [5.751, 7.993, 8.547], [2.799, 8.354, 6.678], [4.158, 8.302, 3.721], [9.059, 0.083, 4.368], [6.205, 7.079, 2.537], [5.444, 5.651, 5.0], [2.74, 8.187, 1.49], [0.919, 5.729, 6.197], [5.119, 10.337, 5.656], [3.677, 10.182, 8.759], [9.082, 5.905, 1.919], [7.476, 4.131, 3.459], [8.261, 5.622, 6.205], [1.301, 5.852, 0.195], [8.549, 8.901, 1.559], [1.847, 0.856, 0.697], [6.62, 5.573, 0.057], [8.273, 9.598, 7.172], [5.624, 9.453, 0.951], [4.166, 2.688, 9.718], [4.74, 3.321, 6.558], [9.085, 0.744, 9.544], [9.598, 3.009, 1.139], [6.683, 2.263, 0.682], [1.335, 4.663, 3.238], [0.668, 9.166, 9.564], [7.131, 8.272, 5.059]], "O": [[4.701, 6.581, 3.726], [2.894, 6.54, 0.797], [4.279, 7.93, 7.634], [2.738, 1.149, 2.316], [2.414, 8.078, 3.193], [8.955, 4.055, 2.364], [9.284, 9.459, 0.055], [7.548, 5.961, 2.973], [3.581, 2.681, 5.381], [0.58, 5.416, 1.77], [5.426, 0.896, 4.193], [8.094, 1.602, 4.317], [8.403, 4.32, 5.065], [6.657, 2.763, 2.416], [3.939, 9.065, 5.318], [0.88, 5.816, 4.452], [6.046, 0.674, 1.48], [0.61, 2.014, 1.508], [8.168, 4.955, 7.853], [6.292, 2.471, 6.872], [1.394, 1.459, 6.799], [5.523, 5.872, 1.394], [5.683, 1.823, 9.612], [0.554, 0.788, 9.606], [7.035, 3.873, 10.17], [6.728, 9.693, 6.089], [1.867, 9.413, 0.583], [5.69, 6.351, 9.174], [4.278, 3.611, 0.794], [3.07, 1.273, 9.773], [9.54, 7.633, 2.267], [9.939, 9.227, 8.014], [4.705, 5.075, 6.448], [4.671, 0.448, 7.389], [2.051, 4.726, 9.465], [6.902, 8.253, 1.207], [3.874, 3.357, 8.14], [0.336, 0.111, 3.743], [1.347, 8.98, 5.837], [0.649, 7.298, 9.756], [9.973, 4.002, 10.079], [8.191, 10.126, 2.773], [8.429, 1.821, 0.456], [2.23, 6.66, 6.842], [9.375, 0.416, 6.202], [3.023, 4.486, 2.855], [6.1, 8.503, 3.703], [9.751, 6.483, 6.598], [6.878, 6.605, 5.643], [7.675, 0.404, 8.41], [9.206, 2.394, 8.318], [2.17, 9.438, 8.194], [7.429, 8.182, 8.014], [5.843, 4.114, 4.288], [8.81, 8.703, 4.997], [1.152, 2.961, 4.072], [4.372, 8.697, 1.893], [8.308, 6.118, 0.26], [5.058, 9.346, 9.634], [1.147, 4.051, 6.681]], "Y": [[4.362, 2.617, 3.182], [0.458, 8.036, 4.086], [3.665, 5.74, 8.238], [1.101, 2.883, 8.632], [8.418, 2.5, 6.229], [9.104, 7.022, 8.747]]}}, "run_times": ["melt and quench on the learned potential PET-MAD-S 1.6 (with VASP's single points, to correct its pressure), 6 runs (100 atoms): 3,550 to 8,076 s each on 4 vCPUs (AMD EPYC, Intel Xeon).", "r²SCAN+rVV10 relaxation in VASP, 6 runs (100 atoms): 163 to 367 s each on 16 vCPUs (AMD EPYC, Intel Xeon).", "r²SCAN response to a field in VASP, 4 runs (100 atoms): 595 to 1,745 s each on 16 vCPUs (AMD EPYC, Intel Xeon).", "r²SCAN+rVV10 force constants in VASP, 4 runs (100 atoms): 373 to 414 s each on 16 vCPUs (Intel Xeon).", "r²SCAN+rVV10 elastic constants in VASP, 6 runs (100 atoms): 603 to 1,161 s each on 16 vCPUs (AMD EPYC, Intel Xeon).", "HSE06 levels in VASP, 4 runs (100 atoms): 137 to 264 s each on 16 vCPUs (AMD EPYC).", "r²SCAN optical spectrum in VASP, 4 runs (100 atoms): 393 to 775 s each on 16 vCPUs (AMD EPYC, Intel Xeon)."]}